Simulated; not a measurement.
{"formula": "AuAs", "space_group": "P4_2/mmc", "property": "plasma frequency and Fermi velocity", "method": {"name": "r²SCAN", "program": "The DFT code and BoltzTraP2 26.3.1", "known_error": "In our tests on 28 metals, its plasma frequencies missed the measured ones by 13% in the median and were mostly too high, most of all in the magnets Fe and FeSn, at 1.7 and 2.6 times the measured."}, "notes": ["BoltzTraP2 interpolated the bands from 196 irreducible k-points. The sums over the Fermi surface are at 300 K, without spin–orbit coupling. The plasma frequency is Drude's, unscreened. All electrons are taken to have one mean free path λ, which isn't calculated. Correlations that make electrons heavier are left out."], "structure": {"cell": {"a": 3.997, "c": 6.07}, "sites": [["Au", "2c", 0, 0.5, 0], ["As", "2e", 0, 0, 0.25]], "relaxed_in": "r²SCAN", "starting_structure": "a calculated one from the Open Quantum Materials Database"}, "values": {"plasma_frequency_eV": 3.94, "rms_fermi_velocity_1e5_m_per_s": 9.16, "resistivity_times_mean_free_path_1e-16_ohm_m2": 30.4, "lowest_plasma_frequency_eV": 3.72, "highest_plasma_frequency_eV": 4.36, "resistivity_times_mean_free_path_along_best_axis_1e-16_ohm_m2": 26.5, "resistivity_times_mean_free_path_along_worst_axis_1e-16_ohm_m2": 32.8}, "ground_state": {"method": "r²SCAN", "program": "dft", "energy_above_hull_meV_per_atom": 8, "magnetic_order": "none"}, "notes_on_the_results": {"notes": ["The plasma frequency is 3.72 eV in the ab plane and 4.36 along c, with a root mean square of 3.94. On their own k-mesh, these sums have 0.17 states per eV and atom at the Fermi level.", "The resistivity times λ is 32.8 × 10⁻¹⁶ Ω m² in the ab plane and 26.5 along c, with a harmonic mean of 30.4."]}, "run_times": {"this_property": ["r²SCAN single point with band energies, 3 runs (4 atoms, 490 k-points): from 9 s (bands at 84 k-points) to 15 s (bands at 320 k-points) on 4 vCPUs (AMD EPYC), summing to 33 s.", "BoltzTraP2, band interpolation and Boltzmann transport, 2 runs (4 atoms): 7 s (2 bands, 84 irreducible k-points) and 11 s (3 bands, 196 irreducible k-points) on 4 vCPUs (AMD EPYC).", "Together these used 3.4 vCPU-minutes."]}}